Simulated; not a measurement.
{"material": "amorphous SiO₂/largely crystalline HfO₂ with an oxide layer of 75% Dy and 25% B", "family": "dipole layers between amorphous silica and largely crystalline hafnia", "design": {"dopant": "Dy", "codopant": "B", "share": 25}, "added_cations_1e14_per_cm2": {"B": 1.81, "Dy": 5.44}, "method": "Learned potentials made this structure. NEP89 quenched the two films, and PET-MAD relaxed them, and then, with every mass set to 25 u, melted the middle of the stack at 5000 K, held it at 3200 K for 4.5 ps, cooled it to 1400 K in 9 ps and then to 100 K, and relaxed it. r²SCAN in our DFT code at 500 eV (PAW, Γ point, dipole correction) then relaxed it for up to 12 steps, towards 0.12 eV/Å. Atoms tagged 0 stayed where the potentials put them, and those tagged 2 moved as one body. The undoped stacks' and crystalline oxides' values were calculated beforehand in our DFT code, with the same PAW files. A threshold shift is the vacuum step of a blank, which is the same stack with a layer of HfO₂, less this stack's. The learned potential is poor for open 4f shells, so it melted Y in place of Dy, and only the DFT relaxation tells the two apart. There Dy is trivalent, with its 4f electrons held in the core, so their levels are left out of the gap.", "check_against_measurements": "This method missed its check: for six elements, differences between mean shifts were 0.32 V off, where 0.25 was allowed and predicting no change gives 0.44. That supports a large change's direction, and not its size. The other quantities are unchecked. No measured shift was compared for B. Measured with Dy alone, in other stacks: about −0.25 V from a 1 nm cap, of which an unknown share reached the interface (Van Elshocht et al., Journal of Vacuum Science and Technology B 27, 209, 2009).", "limits": "There is no silicon channel, gate metal or fixed charge, and the layer was put at the interface by hand. The potentials have no explicit long-range electrostatics. PET-MAD's energies favour large dipoles more than r²SCAN's do, so it probably exaggerates differences between layers. The slab's free faces can set its gap. The melt's height is fixed by an assumed volume for each oxide, which the added thickness mostly repeats.", "note": "This is one small glass. Its step scatters from glass to glass by 0.6 to 1.2 V, depending on the layer, so only the mean of many is a prediction. A state's shares are as our DFT code divides it among the atoms, and another division would give other shares.", "caution": "Some of these results are doubtful; see the notes after them.", "zero_of_the_shifts": "The blank only adds HfO₂ to HfO₂, which should shift nothing, yet its vacuum step lies 0.26 ± 0.05 V from that of the stack with no layer, for an unknown cause. So the zero of these shifts is unsure by about that much, and those from the blank were mostly more negative than the measured ones. This layer's mean shift is negative from the blank and positive from the stack with no layer, so the calculation doesn't show which way it moves a threshold.", "threshold_shift_of_all_cells_V": {"mean": -0.259, "standard_error": 0.069, "cells": 128, "mean_from_the_stack_with_no_layer": 0.006}, "r2SCAN": {"vacuum_step_hafnia_less_silica_eV": 0.087, "slab_gap_eV": 3.572, "highest_filled_state_shares": {"O": 0.93, "Si": 0.0, "Hf": 0.04, "B": 0.0, "Dy": 0.03}, "lowest_empty_state_shares": {"O": 0.69, "Si": 0.26, "Hf": 0.0, "B": 0.0, "Dy": 0.04}, "threshold_shift_V": -1.114, "largest_force_left_eV_per_angstrom": 0.194, "dopants": {"B": {"effective_coordination_number": 2.88, "oxygen_bond_angstrom": 1.364, "share_of_its_oxygens_on_Si": 0.33, "share_of_its_oxygens_on_Hf": 0.33}, "Dy": {"effective_coordination_number": 4.5, "oxygen_bond_angstrom": 2.202, "share_of_its_oxygens_on_Si": 0.27, "share_of_its_oxygens_on_Hf": 0.65}}, "Si_O_Si_bridges": 45, "oxygens_on_one_Si": 6, "O_O_bonds": 0}, "structure_from_the_learned_potentials": {"cell_angstrom": [10.5, 10.5, 29.0], "elements": "O Si O Si O O O O O O Si O Si O O O O Si O Si O O O Si O O Si O O O O Si Si Si O O Si O Si O O O O O O O Si Si Si O Si O Si Si O Si O O O O Si O Si Si O O O O O O Si O O Hf O O O O O O O Hf O O Hf O O Hf Hf Hf Hf O O O O O Hf O O O O O Hf O Hf Hf Hf O Hf O Hf Hf O O O Hf O Hf Hf O O O O Hf O O O O O O Hf O O Hf O O Hf O O Hf Hf O O O O O B O Dy Dy Dy O B O O O Dy O Dy O Dy O O O", "tags": "10001100010110110101101110011001111100011100111000100111100001000000010011211212221112221112221121211221212112211211211221221222211222112112221111111111111111111111", "positions_angstrom": [[1.157, 3.224, 10.112], [8.499, 0.38, 6.383], [6.005, 5.307, 7.976], [9.253, 5.872, 6.918], [8.376, 1.187, 10.907], [6.944, 3.394, 9.842], [2.183, 1.842, 8.164], [8.112, 10.235, 7.826], [0.698, 2.908, 6.244], [5.984, 8.94, 9.18], [9.8, 2.844, 7.091], [8.468, 8.91, 10.106], [1.004, 1.833, 9.277], [5.594, 0.103, 7.357], [2.705, 5.315, 11.413], [10.027, 9.94, 11.885], [1.512, 9.627, 7.833], [6.081, 8.962, 12.726], [10.091, 1.973, 8.427], [8.548, 10.096, 11.279], [4.498, 4.246, 9.868], [7.318, 10.379, 5.371], [6.256, 0.916, 9.688], [4.336, 5.383, 11.014], [5.404, 9.764, 13.959], [7.854, 5.862, 6.086], [1.434, 7.113, 6.069], [7.413, 9.752, 12.352], [3.188, 8.645, 9.677], [1.994, 0.681, 5.804], [9.397, 4.352, 7.457], [9.471, 5.784, 12.109], [0.808, 9.567, 10.964], [1.638, 3.929, 11.481], [10.02, 6.881, 13.118], [4.47, 5.759, 16.818], [5.011, 2.874, 6.168], [5.503, 6.865, 5.868], [4.252, 7.87, 5.876], [6.524, 5.358, 14.674], [6.058, 2.12, 12.066], [1.195, 0.496, 10.233], [9.069, 6.907, 8.182], [4.816, 9.271, 5.16], [0.408, 8.355, 9.9], [4.794, 6.807, 10.399], [6.586, 5.814, 13.125], [2.5, 8.381, 8.224], [2.096, 2.129, 6.56], [8.59, 2.023, 6.361], [4.769, 8.413, 10.104], [5.71, 4.23, 5.587], [5.738, 3.947, 8.852], [9.423, 7.638, 9.627], [0.297, 4.701, 12.107], [6.928, 1.99, 10.723], [9.31, 6.359, 10.605], [1.685, 7.072, 7.689], [0.053, 6.23, 5.95], [9.991, 10.393, 6.077], [1.025, 9.971, 6.303], [5.284, 5.15, 12.329], [6.66, 10.376, 8.539], [6.28, 5.552, 6.375], [3.852, 8.416, 7.343], [5.303, 1.534, 5.286], [3.381, 3.003, 6.134], [5.571, 2.79, 7.713], [1.128, 8.597, 5.474], [1.828, 8.852, 12.045], [5.718, 0.02, 5.734], [2.946, 6.941, 5.383], [0.524, 2.636, 19.522], [6.426, 6.718, 16.526], [6.415, 9.217, 22.02], [2.036, 5.658, 15.086], [7.868, 8.065, 16.542], [6.412, 3.97, 22.021], [9.807, 0.85, 17.499], [8.165, 3.644, 23.832], [8.164, 8.895, 23.833], [4.662, 5.084, 22.315], [1.809, 6.241, 17.695], [1.286, 0.158, 20.179], [9.912, 0.851, 19.436], [9.913, 9.218, 22.017], [1.171, 1.202, 23.78], [8.163, 10.333, 22.307], [4.974, 4.195, 18.104], [2.954, 9.65, 19.438], [9.733, 4.196, 19.185], [9.916, 1.244, 21.826], [4.665, 1.202, 23.779], [2.911, 3.971, 22.022], [1.976, 2.535, 15.924], [2.376, 0.147, 13.524], [4.665, 10.332, 22.308], [3.48, 8.053, 18.426], [1.162, 3.642, 23.84], [7.993, 7.844, 20.012], [6.657, 0.222, 18.078], [6.414, 6.494, 21.83], [2.913, 7.748, 23.411], [8.128, 5.028, 20.276], [2.913, 2.495, 23.407], [1.72, 4.494, 16.7], [9.914, 2.498, 23.408], [4.66, 5.565, 19.931], [7.761, 9.073, 18.276], [1.159, 8.895, 23.834], [1.164, 5.082, 22.314], [10.05, 7.506, 19.859], [5.063, 2.73, 19.533], [2.916, 1.248, 21.82], [5.145, 7.968, 15.47], [2.653, 6.381, 19.516], [4.659, 3.642, 23.835], [6.684, 6.354, 19.731], [3.663, 1.489, 16.283], [9.917, 3.967, 22.021], [8.157, 1.205, 23.777], [5.21, 2.767, 16.705], [1.17, 6.454, 23.784], [1.162, 10.334, 22.306], [9.69, 6.132, 18.587], [2.918, 6.498, 21.827], [2.912, 9.222, 22.025], [9.913, 6.494, 21.83], [8.166, 6.454, 23.785], [10.351, 3.946, 17.132], [6.636, 1.42, 19.626], [6.412, 1.244, 21.821], [4.665, 8.892, 23.833], [6.415, 7.746, 23.412], [1.553, 7.986, 20.039], [8.354, 2.507, 19.289], [9.914, 7.75, 23.409], [2.943, 3.903, 18.244], [6.459, 7.415, 12.93], [6.412, 2.497, 23.405], [8.166, 5.084, 22.312], [4.664, 6.451, 23.789], [4.512, 1.886, 14.466], [4.603, 10.376, 20.234], [8.13, 0.058, 20.222], [6.143, 7.699, 18.319], [2.196, 9.355, 13.36], [1.095, 5.197, 20.198], [10.109, 2.081, 15.932], [3.104, 7.436, 16.33], [6.395, 2.991, 14.7], [2.459, 2.908, 12.351], [4.899, 9.281, 15.164], [4.927, 9.167, 11.567], [2.36, 8.341, 14.269], [9.784, 9.179, 18.805], [3.919, 1.341, 12.59], [6.771, 5.19, 17.945], [1.597, 6.579, 13.232], [8.289, 2.336, 14.941], [2.661, 2.278, 19.788], [7.989, 5.212, 12.507], [2.988, 0.754, 18.143], [4.066, 9.992, 15.943]]}, "structure_after_r2SCAN": {"cell_angstrom": [10.5, 10.5, 29.0], "elements": "O Si O Si O O O O O O Si O Si O O O O Si O Si O O O Si O O Si O O O O Si Si Si O O Si O Si O O O O O O O Si Si Si O Si O Si Si O Si O O O O Si O Si Si O O O O O O Si O O Hf O O O O O O O Hf O O Hf O O Hf Hf Hf Hf O O O O O Hf O O O O O Hf O Hf Hf Hf O Hf O Hf Hf O O O Hf O Hf Hf O O O O Hf O O O O O O Hf O O Hf O O Hf O O Hf Hf O O O O O B O Dy Dy Dy O B O O O Dy O Dy O Dy O O O", "tags": "10001100010110110101101110011001111100011100111000100111100001000000010011211212221112221112221121211221212112211211211221221222211222112112221111111111111111111111", "positions_angstrom": [[1.165, 3.245, 10.072], [8.499, 0.38, 6.383], [6.005, 5.307, 7.976], [9.253, 5.872, 6.918], [8.419, 1.218, 10.878], [6.959, 3.4, 9.811], [2.183, 1.842, 8.164], [8.112, 10.235, 7.826], [0.698, 2.908, 6.244], [5.987, 8.936, 9.146], [9.8, 2.844, 7.091], [8.465, 8.945, 10.091], [1.003, 1.837, 9.279], [5.594, 0.103, 7.357], [2.682, 5.346, 11.346], [10.042, 9.937, 11.877], [1.512, 9.627, 7.833], [6.088, 9.021, 12.697], [10.091, 1.973, 8.427], [8.57, 10.129, 11.269], [4.492, 4.24, 9.855], [7.318, 10.379, 5.371], [6.286, 0.916, 9.689], [4.315, 5.406, 10.977], [5.415, 9.87, 13.894], [7.854, 5.862, 6.086], [1.434, 7.113, 6.069], [7.426, 9.809, 12.328], [3.193, 8.668, 9.66], [1.994, 0.681, 5.804], [9.397, 4.352, 7.457], [9.45, 5.789, 12.088], [0.811, 9.565, 10.944], [1.624, 3.957, 11.447], [9.983, 6.837, 13.151], [4.671, 5.797, 16.651], [5.011, 2.874, 6.168], [5.503, 6.865, 5.868], [4.252, 7.87, 5.876], [6.604, 5.425, 14.594], [6.109, 2.161, 12.05], [1.184, 0.501, 10.217], [9.069, 6.907, 8.182], [4.816, 9.271, 5.16], [0.399, 8.391, 9.842], [4.779, 6.808, 10.323], [6.587, 5.866, 13.052], [2.5, 8.381, 8.224], [2.096, 2.129, 6.56], [8.59, 2.023, 6.361], [4.775, 8.419, 10.081], [5.71, 4.23, 5.587], [5.738, 3.947, 8.852], [9.418, 7.674, 9.615], [0.273, 4.713, 12.04], [6.966, 2.005, 10.711], [9.33, 6.413, 10.601], [1.685, 7.072, 7.689], [0.053, 6.23, 5.95], [9.991, 10.393, 6.077], [1.025, 9.971, 6.303], [5.258, 5.206, 12.293], [6.66, 10.376, 8.539], [6.28, 5.552, 6.375], [3.852, 8.416, 7.343], [5.303, 1.534, 5.286], [3.381, 3.003, 6.134], [5.571, 2.79, 7.713], [1.128, 8.597, 5.474], [1.799, 8.758, 11.978], [5.718, 0.02, 5.734], [2.946, 6.941, 5.383], [0.678, 2.647, 19.273], [6.561, 6.856, 16.42], [6.579, 9.247, 21.886], [2.072, 5.627, 14.985], [8.016, 8.188, 16.391], [6.576, 4.0, 21.887], [9.648, 0.814, 17.396], [8.329, 3.674, 23.698], [8.329, 8.926, 23.699], [4.827, 5.115, 22.181], [2.134, 5.973, 17.647], [1.436, 0.212, 20.058], [10.048, 0.878, 19.312], [10.078, 9.248, 21.883], [1.335, 1.232, 23.646], [8.327, 10.363, 22.173], [5.179, 4.239, 17.922], [3.095, 9.691, 19.325], [9.878, 4.225, 19.052], [10.081, 1.274, 21.692], [4.829, 1.232, 23.645], [3.075, 4.001, 21.888], [1.936, 2.446, 15.724], [2.489, 0.084, 13.309], [4.829, 10.362, 22.174], [3.547, 8.071, 18.29], [1.326, 3.672, 23.706], [8.147, 7.91, 19.853], [6.731, 0.284, 17.981], [6.578, 6.524, 21.696], [3.077, 7.778, 23.277], [8.291, 5.121, 20.133], [3.077, 2.525, 23.273], [1.758, 4.374, 16.517], [10.078, 2.528, 23.274], [4.793, 5.592, 19.758], [7.929, 9.203, 18.129], [1.324, 8.925, 23.7], [1.328, 5.113, 22.18], [10.176, 7.58, 19.765], [5.194, 2.803, 19.404], [3.08, 1.278, 21.686], [5.201, 8.127, 15.465], [2.816, 6.443, 19.48], [4.824, 3.672, 23.701], [6.834, 6.432, 19.595], [3.757, 1.708, 16.323], [10.081, 3.997, 21.887], [8.321, 1.235, 23.643], [5.577, 2.8, 16.599], [1.334, 6.485, 23.65], [1.327, 10.364, 22.172], [9.987, 6.169, 18.49], [3.082, 6.528, 21.693], [3.076, 9.253, 21.891], [10.078, 6.524, 21.696], [8.33, 6.484, 23.651], [10.382, 3.913, 16.99], [6.767, 1.487, 19.513], [6.576, 1.275, 21.687], [4.829, 8.922, 23.699], [6.579, 7.776, 23.278], [1.674, 8.018, 19.967], [8.49, 2.573, 19.218], [10.078, 7.78, 23.275], [3.224, 3.522, 17.705], [6.471, 7.467, 12.87], [6.576, 2.527, 23.271], [8.33, 5.114, 22.178], [4.828, 6.482, 23.655], [4.497, 2.128, 14.445], [4.756, 10.397, 20.102], [8.269, 0.096, 20.075], [6.289, 7.806, 18.194], [2.302, 9.291, 13.238], [1.369, 5.107, 20.079], [10.114, 2.014, 15.819], [3.207, 7.343, 16.249], [6.51, 3.06, 14.581], [2.45, 2.96, 12.326], [4.933, 9.439, 15.143], [4.944, 9.17, 11.525], [2.505, 8.304, 14.165], [9.976, 9.236, 18.694], [3.964, 1.448, 12.619], [6.947, 5.298, 17.804], [1.575, 6.583, 13.182], [8.406, 2.348, 14.69], [2.808, 2.342, 19.667], [7.948, 5.222, 12.385], [3.087, 0.786, 18.081], [4.161, 10.223, 15.892]]}, "notes_on_the_results": {"known_limit": "Where our DFT code holds a lanthanide's 4f shell in the core, it uses pslibrary's PAW files with an added f projector. That projector was set by agreement with VASP, so a repeat in VASP isn't wholly independent. "}, "run_times": ["melt and quench of 2 cells with the learned potential PET-MAD, 64 runs (164 atoms): 3,274 to 5,510 s each on 4 vCPUs (AMD EPYC).", "r²SCAN relaxation in our DFT code, 128 runs (164 atoms): 138 to 979 s each on 16 vCPUs (AMD EPYC, Intel Xeon).", "HSE06 single point in our DFT code, 4 runs (164 atoms): 504 to 807 s each on 16 vCPUs (AMD EPYC)."]}